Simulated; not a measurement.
{"formula": "C11H18O3", "space_group": "P2_1", "property": "Bader charges", "method": {"name": "r²SCAN+rVV10, with Bader's analysis of the density", "program": "our DFT code", "known_error": "In our tests on over 100 crystals, our DFT code's and VASP's mean charges of an element differed by 0.01 e in the median, and by about 0.3 e at most, in perchlorates, where our DFT code's match a calculation with all the electrons."}, "notes": ["Sites are numbered by element in the order of the structure's list, and are given only where an element's atoms differ by 0.05 e or more.", "A Bader charge is not an oxidation state: in a salt it's usually smaller, and in an alloy it also counts how the atoms share the space.", "Our own script averages the atoms' charges, and gives any maximum of the density on a bond between two like atoms of a non-metal or metalloid to those atoms.", "The remaining notes are on the crystal's structure and ground state.", "In a crystal of molecules, the gap in r²SCAN+rVV10 was typically 35 to 45% narrower than by G₀W₀ in our tests."], "values": {"mean_charges_e": {"C": 0.23, "H": 0.06, "O": -1.19}, "charges_of_unlike_sites_e": {"C1": -0.02, "C2": 0.41, "C3": 0.05, "C4": 0.01, "C5": -0.02, "C6": 1.62, "C7": 0.57, "C8": 0.06, "C9": -0.09, "C10": -0.07, "C11": -0.02, "H1": 0.01, "H2": 0.01, "H3": 0.01, "H4": 0.06, "H5": 0.0, "H6": 0.08, "H7": 0.03, "H8": 0.61, "H9": 0.03, "H10": 0.02, "H11": 0.02, "H12": 0.04, "H13": 0.02, "H14": 0.02, "H15": 0.05, "H16": 0.0, "H17": 0.03, "H18": 0.02, "O1": -1.18, "O2": -1.14, "O3": -1.25}, "mean_basin_volumes_Å3": {"C": 8.6, "H": 6.4, "O": 15.7}}, "structure": {"cell": {"a": 7.527, "b": 6.415, "c": 10.759, "beta": 93.26}, "sites": [["C", "2a", 0.0131, 0.0153, 0.367], ["C", "2a", 0.1837, 0.1998, 0.13], ["C", "2a", 0.2065, 1, 0.3332], ["C", "2a", 0.2342, 0.2484, 0.9137], ["C", "2a", 0.2385, 0.3983, 0.3278], ["C", "2a", 0.2401, 0.0222, 0.9499], ["C", "2a", 0.2588, 0.3578, 0.0404], ["C", "2a", 0.2698, 0.1928, 0.2609], ["C", "2a", 0.2938, 0.9327, 0.5603], ["C", "2a", 0.334, 0.9562, 0.4424], ["C", "2a", 0.3656, 0.3087, 0.8181], ["H", "2a", -0.0043, 0.1282, 0.4411], ["H", "2a", 0.035, 0.3649, 0.6012], ["H", "2a", 0.0734, 0.5635, 0.7127], ["H", "2a", 0.0396, 0.2221, 0.1311], ["H", "2a", 0.0976, 0.4406, 0.3217], ["H", "2a", 0.0963, 0.2765, 0.8782], ["H", "2a", 0.1588, 0.9461, 0.5892], ["H", "2a", 0.2187, 0.65, -0.0059], ["H", "2a", 0.2179, 0.8674, 0.2697], ["H", "2a", 0.2823, 0.3867, 0.426], ["H", "2a", 0.311, 0.5257, 0.2866], ["H", "2a", 0.3383, 0.2261, 0.7306], ["H", "2a", 0.3564, 0.4758, 0.7996], ["H", "2a", 0.4021, 0.3782, 0.0642], ["H", "2a", 0.3948, 0.8971, 0.6328], ["H", "2a", 0.4133, 0.1741, 0.2512], ["H", "2a", 0.4726, 0.9403, 0.4195], ["H", "2a", 0.502, 0.274, 0.8522], ["O", "2a", 0.1674, 0.5478, 0.049], ["O", "2a", 0.2131, 0.9994, 0.0706], ["O", "2a", 0.2672, 0.8704, 0.8858]], "relaxed_in": "r²SCAN+rVV10", "starting_structure": "a measured one from the Crystallography Open Database"}, "ground_state": {"method": "r²SCAN+rVV10", "program": "our DFT code", "energy_above_hull_meV_per_atom": 136, "magnetic_order": "none"}, "notes_on_the_results": {"notes": ["The remaining notes are on the crystal's structure and ground state.", "Its volume ends 6% smaller than in the measured structure from which it began. The calculation leaves out thermal and zero-point expansion."]}, "run_times": {"this_property": ["Our DFT code, r²SCAN+rVV10 single point with Bader charges (64 atoms, 80 k-points): 60 s on 16 vCPUs (Intel Xeon)."]}}